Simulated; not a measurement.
{"formula": "Mn3FeSi4", "space_group": "R3", "property": "magnetocrystalline anisotropy and orbital moments", "method": {"name": "r²SCAN with spin–orbit coupling, in the projected form, by second variation, summed by tetrahedra, without the spins' canting", "program": "dft", "known_error": "On 20 ferromagnetic metals in our tests, given their measured structures and orders, it had the measured easy direction for 16 and the anisotropy constant within a factor of two for 10, but another order can reverse its sign. r²SCAN has no unique form for spins that can tilt. On 60 random magnets with small cells, in the DFT code but with smearing, older PAW data and coarser k-meshes, the spin–orbit part in its multicollinear form, which we trust less, differed from the projected form's by a median of 21%, and had the other sign for 6."}, "notes": ["The anisotropy field is 2K/M, the magnetic hardness is √(K/μ₀M²), and the bound on the energy product is for a coercivity as large as that field.", "The anisotropy is for 0 K, and includes the dipolar energy. We haven't tested the orbital moments against measurements.", "An element's sites are numbered as they come in the structure.", "The remaining notes are on the crystal's structure and ground state.", "r²SCAN puts the magnetic metals Cr, Fe and Co too low in energy beside many of their compounds, so one that has been made can seem unstable, most of all where that element is among its competing phases.", "r²SCAN can give a metal moments that are too large, or that the real one lacks, and can choose the wrong order."], "structure": {"cell": {"a": 6.421, "c": 7.794}, "sites": [["Mn", "9b", 0.0199, 0.7624, 0], ["Fe", "3a", 0, 0, 0.5158], ["Si", "3a", 0, 0, 0.2274], ["Si", "9b", 0.106, 0.3984, 0.4295]], "relaxed_in": "r²SCAN", "starting_structure": "a calculated one from the Open Quantum Materials Database"}, "values": {"anisotropy_constant_MJ_per_m3": 0.35, "anisotropy_energy_meV_per_magnetic_atom": 0.051, "easy_axis": "c", "direction_is_clear_of_the_k_point_error": true, "anisotropy_field_T": 0.97, "magnetic_hardness_parameter": 0.73, "bound_on_the_energy_product_kJ_per_m3": 164, "spin_magnetisation_T": 0.91, "orbital_moments_μB": {"spins along c": {"Mn": 0.03, "Fe": 0.053}, "spins along a": {"Mn": 0.027, "Fe": 0.04}}}, "ground_state": {"method": "r²SCAN", "program": "dft", "energy_above_hull_meV_per_atom": 21, "magnetic_order": "ferromagnetic"}, "notes_on_the_results": {"notes": ["Spin–orbit coupling is added to the collinear state by second variation. In r²SCAN the spin moments within atomic spheres are Mn 2.12, Fe 1.57, Si1 −0.11, Si2 −0.12 μB. The magnetic atoms are taken to be those of Mn and Fe.", "The easy axis is c. Spins at right angles to it, along a, cost 0.051 meV per magnetic atom more, so K = 0.352 MJ/m³, to within about 0.040 from the k-points and how they are summed.", "In meV per magnetic atom, the energy along a less that along c is made of +0.049 from spin–orbit coupling in second variation with smearing, +0.001 from removing the smearing and +0.001 from the dipolar fields between the atoms (without a sample's shape). Half the change in each element's spin–orbit energy is Mn +0.025, Fe +0.021, Si +0.002. That splits what two elements cause together equally between them, and would add up to the first part if second order were exact.", "Orbital moments are means over a site's atoms, projected on orthogonalised (Löwdin) atomic orbitals, in second variation, and positive where parallel to the atom's spin.", "The dipolar part is summed over the spin density of the run without spin–orbit coupling. It leaves out each atom's field on itself, taking an atom to be all the points that lie nearest to it.", "In its projected form, r²SCAN sees the spin density only along the direction that is being tested, so a tilt of the spins away from that direction has no exchange field. Symmetry lets the spins cant when they lie along some of these directions. The projected form leaves out the energy of that canting, which can exceed the whole anisotropy, and reverse its sign.", "The finest k-mesh has 3,456 points. The directions' energies are summed on it by tetrahedra, which have no smearing but converge more slowly with the k-mesh. The density, the spin and orbital moments and the elements' shares have a Gaussian smearing of 0.1 eV. The PAW data and the cutoff, of 561 eV, are the defaults of the DFT code."]}, "run_times": {"this_property": ["r²SCAN single point (8 atoms, 432 k-points, spin-polarised): 53 s on 4 vCPUs (Intel Xeon).", "NumPy and SciPy, dipolar sum over the spin density: 7 s on 4 vCPUs (Intel Xeon).", "r²SCAN single point with force-theorem magnetic anisotropy, continued from the converged state (8 atoms, 432 k-points, 3,456-point k-mesh for the non-self-consistent bands, spin-polarised): 9.8 min on 4 vCPUs (Intel Xeon).", "Together these used 43 vCPU-minutes."]}}